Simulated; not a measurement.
{"formula": "Li3GaGeO5", "space_group": "Pna2_1", "property": "effective masses", "method": {"name": "r²SCAN without spin–orbit coupling or phonons, as the bare bands' conductivity masses, averaged over each edge's carriers at 300 K", "program": "The DFT code and BoltzTraP2 26.3.1", "known_error": "We have no test on bands as narrow as its holes', whose masses depend strongly on the functional, and whose real carriers often hop as small polarons, while in our tests the electrons' masses of 12 semiconductors were 8% off HSE06's."}, "notes": ["A carrier's mass is the harmonic mean over directions.", "The distance to the next band is the least at one k-point, among the states within 0.1 eV of the edge.", "Values are capped at 50 mₑ. A heavier mass is only rough, and the interpolation's noise can make it far too light.", "Coordinates of k are in the reciprocal axes of the conventional cell.", "The remaining notes are on the crystal's structure and ground state.", "The gap in r²SCAN is typically 20 to 30% too narrow, by our tests."], "structure": {"cell": {"a": 5.448, "b": 15.779, "c": 4.932}, "sites": [["Li", "4a", 0.161, 0.0045, 0], ["Li", "4a", 0.1705, 0.1969, 0.0028], ["Li", "4a", 0.1758, 0.5967, 0.0028], ["Ga", "4a", 0.1699, 0.7993, 0.0033], ["Ge", "4a", 0.1608, 0.4035, 0.9977], ["O", "4a", 0.1416, 0.6021, 0.3948], ["O", "4a", 0.1531, 0.2052, 0.4007], ["O", "4a", 0.1795, 0.9919, 0.3932], ["O", "4a", 0.1792, 0.3946, 0.3606], ["O", "4a", 0.183, 0.8089, 0.3808]], "relaxed_in": "r²SCAN", "starting_structure": "a calculated one from the Materials Project"}, "values": {"electron_mass_mₑ": 0.49, "electron_masses_by_direction_mₑ": {"along c": 0.46, "along a": 0.49, "along b": 0.55}, "electron_density_of_states_mass_mₑ": 0.49, "effective_density_of_conduction_states_at_300_K_per_cm3": 8.5e+18, "conduction_bottom_at": "Γ", "distance_to_the_next_conduction_band_eV": 0.38, "hole_mass_mₑ": 15, "hole_masses_by_direction_mₑ": {"along c": 8.4, "along a": 13, "along b": "over 50"}, "hole_density_of_states_mass_mₑ": 24, "effective_density_of_valence_states_at_300_K_per_cm3": 3e+21, "valence_top_at": "near k = (0.41, 0, 0)", "distance_to_the_next_valence_band_eV": 0.0}, "ground_state": {"method": "r²SCAN", "program": "dft", "energy_above_hull_meV_per_atom": 0, "magnetic_order": "none"}, "notes_on_the_results": {"notes": ["The valence band comes within 0.02 eV of its top at Γ too.", "Holes, whose edge lies at a point near k = (0.41, 0, 0): 8.36 mₑ along c, 13.4 along a and 93 along b, with a harmonic mean of 14.6. Their band comes within 0.02 eV of that edge at Γ, where the gap counts as direct. Their density-of-states mass, with all bands and valleys, is 24.4 mₑ. At the edge's own wavevector, the next band lies 0.02 eV lower. Among the states within 0.1 eV of the edge, that vertical distance falls to zero."]}, "run_times": {"this_property": ["r²SCAN single point with band energies, 6 runs (40 atoms, 24 k-points): from 14 s (bands at 33 k-points) to 2.0 min (bands at 320 k-points) on 16 vCPUs (AMD EPYC), summing to 7.4 min.", "r²SCAN single point with band energies (40 atoms, 24 k-points, bands at 1 k-point): 24 s on 4 vCPUs (AMD EPYC).", "BoltzTraP2, band interpolation and Boltzmann transport (40 atoms, 12 bands, 461 irreducible k-points): 13 s on 4 vCPUs (AMD EPYC).", "Together these used 2.0 vCPU-hours."]}}